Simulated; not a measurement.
{"material": "amorphous Nb₀.₇Ba₀.₃O₂.₀₅ on Ge", "family": "amorphous insulators on silicon, germanium and other cubic channels", "design": {"channel": "Ge", "host": "Nb", "guest": "Ba", "share": 0.3, "nitrogen": 0}, "what": "one periodic stack of amorphous Nb₀.₇Ba₀.₃O₂.₀₅ and Ge(001), with two interfaces", "formula": "Ba12Nb28Ge88O98", "method": "A stack is periodic, with two abrupt interfaces on Ge(001), and has no native oxide, interlayer, hydrogen or fixed charge. The insulator has just enough extra anions to take the electrons of the faces' cut bonds. The insulator was melted and quenched between the faces by the learned potential PET-MAD, with every mass set to 25 u, under restraints that keep the channel whole, its back bonds free of anions, the anions apart and the film unpolarised. Then r²SCAN relaxed it for up to about eight steps at one k-point, with the channel's inner planes held, and lined up the two sides by the potentials at their atoms. The insulator's edges are medians over 6 cells of the glass alone, which PET-MAD quenched and r²SCAN relaxed. They are from PBE0 with 1/ε∞ of exact exchange, in one snapshot of PET-MAD's zero-point and 300 K vibrations. The channel's edges are HSE06's at r²SCAN's lattice, with the valence edge raised as spin–orbit coupling raises r²SCAN's. The code is our DFT code, but for the channel's lattice and spin–orbit shift and the glass's ε∞, which are VASP's.", "check_against_measurements": {"summary": "This method failed its check, against internal photoemission from one group on 12 channels and photoemission from seven groups on silicon. Between channels, a change in the insulator's conduction edge over the channel's valence edge was 0.68 eV off (root mean square), where 0.5 was allowed and predicting no change gives 0.70. A change of insulator was 0.69 eV off for electrons, against 0.64, and 0.87 for holes, against 0.92. Without silica, both were about twice as far off as predicting no change. Against internal photoemission, the conduction edges of insulators other than silica lay 0.5 eV too low on silicon, on average, and 0.5 eV too high on germanium. Barriers for holes were 0.7 eV too high on average, and Al₂O₃'s and HfO₂'s on silicon 0.9 to 2.3 eV too high. Nine of the alloy channels weren't compared, SiGe among them. The channel's gap, which the barrier for electrons subtracts, is unchecked, as are the density, the permittivity and the bonds.", "properties": {}}, "caveats": ["The potential feels no long-range field, and it sets where the ions near the interface end up, and so the interface's dipole. Melting eight pairs again in r²SCAN moved their mean barriers by up to 0.7 eV, and the standard errors leave that out.", "A stack has a gap if r²SCAN gives it over 0.3 eV at its one k-point. The others are averaged in, and the mean is unsound if they are the majority.", "By our own rule, a cell is partly crystallised if its cations' strongest Bragg peak is over half a perfect crystal's. Glassy ones have 0.15 to 0.4 of it, and some lie between.", "The hybrid's gaps of these glasses can miss those of real films by about 2 eV either way. Silica's is 9.9 eV against a measured 8.9 (Afanas'ev and Stesmans, 2000)."], "this_stack": {"electron_barrier_ev": 1.346, "hole_barrier_ev": 3.702, "r2scan_gap_at_one_k_point_ev": 0.79}, "mean_of_all_stacks": {"electron_barrier_ev": 1.734, "hole_barrier_ev": 3.314, "percent_with_a_gap": 100.0}, "partly_crystallised": false, "strongest_bragg_peak_of_the_cations": 0.186, "mean_atom_of_the_channel_faces": {"bonds_to_insulator_anions": 2.0, "bonds_to_insulator_cations": 0.0, "bonds_along_the_face": 0.0, "share_with_under_four_bonds": 0.0}, "largest_force_left_ev_angstrom": 0.441, "quench_ps": 14.1, "structure_from_learned_potential": {"lattice_angstrom": [[11.361, 0.0, 0.0], [0.0, 11.361, 0.0], [0.0, 0.0, 36.376]], "sites_fractional": [["Ge", 0.0178, 0.0229, 0.393], ["Ge", 0.2208, 0.2375, 0.3868], ["Ge", 0.9863, 0.4725, 0.3862], ["Ge", 0.2697, 0.7551, 0.3874], ["Ge", 0.4564, 0.9833, 0.4006], ["Ge", 0.7609, 0.2844, 0.3977], ["Ge", 0.5072, 0.5218, 0.3907], ["Ge", 0.7323, 0.7148, 0.3978], ["Ge", 0.1169, 0.367, 0.3452], ["Ge", 0.3727, 0.1223, 0.3541], ["Ge", 0.119, 0.8719, 0.3538], ["Ge", 0.3804, 0.6273, 0.3471], ["Ge", 0.6224, 0.3768, 0.3537], ["Ge", 0.8643, 0.1313, 0.3571], ["Ge", 0.6209, 0.8743, 0.3615], ["Ge", 0.8681, 0.6215, 0.3525], ["Ge", 0.9888, 0.24, 0.3114], ["Ge", 0.2473, 0.9975, 0.3139], ["Ge", 0.9957, 0.7472, 0.3141], ["Ge", 0.2492, 0.4989, 0.3117], ["Ge", 0.4989, 0.2486, 0.3147], ["Ge", 0.7449, 0.9974, 0.3175], ["Ge", 0.5079, 0.758, 0.3132], ["Ge", 0.7466, 0.4975, 0.3127], ["Ge", 0.125, 0.125, 0.2733], ["Ge", 0.375, 0.375, 0.2733], ["Ge", 0.125, 0.625, 0.2733], ["Ge", 0.375, 0.875, 0.2733], ["Ge", 0.625, 0.125, 0.2733], ["Ge", 0.875, 0.375, 0.2733], ["Ge", 0.625, 0.625, 0.2733], ["Ge", 0.875, 0.875, 0.2733], ["Ge", 0.0, 0.0, 0.2342], ["Ge", 0.25, 0.25, 0.2342], ["Ge", 0.0, 0.5, 0.2342], ["Ge", 0.25, 0.75, 0.2342], ["Ge", 0.5, 0.0, 0.2342], ["Ge", 0.75, 0.25, 0.2342], ["Ge", 0.5, 0.5, 0.2342], ["Ge", 0.75, 0.75, 0.2342], ["Ge", 0.125, 0.375, 0.1952], ["Ge", 0.375, 0.125, 0.1952], ["Ge", 0.125, 0.875, 0.1952], ["Ge", 0.375, 0.625, 0.1952], ["Ge", 0.625, 0.375, 0.1952], ["Ge", 0.875, 0.125, 0.1952], ["Ge", 0.625, 0.875, 0.1952], ["Ge", 0.875, 0.625, 0.1952], ["Ge", 0.0, 0.25, 0.1562], ["Ge", 0.25, 0.0, 0.1562], ["Ge", 0.0, 0.75, 0.1562], ["Ge", 0.25, 0.5, 0.1562], ["Ge", 0.5, 0.25, 0.1562], ["Ge", 0.75, 0.0, 0.1562], ["Ge", 0.5, 0.75, 0.1562], ["Ge", 0.75, 0.5, 0.1562], ["Ge", 0.125, 0.125, 0.1171], ["Ge", 0.375, 0.375, 0.1171], ["Ge", 0.125, 0.625, 0.1171], ["Ge", 0.375, 0.875, 0.1171], ["Ge", 0.625, 0.125, 0.1171], ["Ge", 0.875, 0.375, 0.1171], ["Ge", 0.625, 0.625, 0.1171], ["Ge", 0.875, 0.875, 0.1171], ["Ge", 0.9997, 0.0025, 0.0759], ["Ge", 0.2469, 0.2507, 0.0772], ["Ge", 0.0028, 0.5016, 0.0778], ["Ge", 0.2519, 0.7504, 0.0771], ["Ge", 0.5007, 0.9992, 0.0767], ["Ge", 0.7516, 0.2481, 0.0807], ["Ge", 0.4995, 0.5043, 0.0771], ["Ge", 0.7465, 0.753, 0.0767], ["Ge", 0.13, 0.3814, 0.0377], ["Ge", 0.3724, 0.1255, 0.0392], ["Ge", 0.1279, 0.8757, 0.0375], ["Ge", 0.3827, 0.6345, 0.0364], ["Ge", 0.6355, 0.3773, 0.044], ["Ge", 0.8694, 0.1326, 0.039], ["Ge", 0.6241, 0.8765, 0.0354], ["Ge", 0.8804, 0.6323, 0.0404], ["Ge", 0.973, 0.2817, 0.0028], ["Ge", 0.2701, 0.9818, 0.9987], ["Ge", 0.0142, 0.7399, 0.9989], ["Ge", 0.2409, 0.526, 0.9989], ["Ge", 0.5088, 0.2559, 0.0077], ["Ge", 0.7644, 0.994, 0.998], ["Ge", 0.4867, 0.7716, 0.9924], ["Ge", 0.7706, 0.4889, 0.005], ["Nb", 0.9143, 0.4264, 0.7359], ["O", 0.0942, 0.4096, 0.712], ["O", 0.0293, 0.202, 0.9658], ["O", 0.3728, 0.7508, 0.6925], ["O", 0.7884, 0.4326, 0.766], ["Nb", 0.3627, 0.0824, 0.4928], ["O", 0.7852, 0.5353, 0.9076], ["O", 0.2995, 0.3358, 0.6546], ["Ba", 0.4044, 0.8089, 0.5629], ["O", 0.5224, 0.7324, 0.9477], ["Ba", 0.8955, 0.7116, 0.6624], ["O", 0.8648, 0.5135, 0.6967], ["Nb", 0.4091, 0.4038, 0.9312], ["O", 0.3204, 0.3825, 0.8875], ["O", 0.2056, 0.0218, 0.4815], ["O", 0.1898, 0.1661, 0.8193], ["O", 0.2838, 0.5091, 0.9524], ["O", 0.2094, 0.0257, 0.9554], ["O", 0.1269, 0.1279, 0.4057], ["O", 0.6896, 0.2609, 0.4382], ["Nb", 0.1329, 0.8812, 0.6073], ["O", 0.3145, 0.1045, 0.5422], ["Ba", 0.7019, 0.3814, 0.667], ["Nb", 0.0866, 0.7868, 0.856], ["O", 0.8902, 0.2668, 0.7185], ["O", 0.9835, 0.9739, 0.4385], ["O", 0.5224, 0.5126, 0.9166], ["O", 0.3787, 0.2392, 0.4866], ["O", 0.7274, 0.9494, 0.5429], ["O", 0.9688, 0.9448, 0.5242], ["O", 0.4439, 0.3729, 0.9835], ["O", 0.0093, 0.5493, 0.7665], ["O", 0.173, 0.9292, 0.8532], ["O", 0.878, 0.3864, 0.4099], ["O", 0.8968, 0.0866, 0.6644], ["Nb", 0.0652, 0.9311, 0.482], ["O", 0.9891, 0.7539, 0.9503], ["O", 0.3806, 0.6415, 0.6131], ["Nb", 0.6159, 0.1349, 0.9279], ["O", 0.0029, 0.336, 0.7863], ["O", 0.4344, 0.2331, 0.8322], ["O", 0.2285, 0.4951, 0.4876], ["O", 0.9323, 0.0178, 0.9088], ["O", 0.5173, 0.0164, 0.5902], ["O", 0.0406, 0.8559, 0.8014], ["O", 0.2404, 0.331, 0.425], ["Ba", 0.3735, 0.8612, 0.8996], ["O", 0.5156, 0.2691, 0.9219], ["O", 0.6643, 0.5678, 0.5396], ["O", 0.8057, 0.5252, 0.6119], ["O", 0.0967, 0.7808, 0.4781], ["Nb", 0.9216, 0.1869, 0.793], ["O", 0.0307, 0.24, 0.8956], ["O", 0.3008, 0.8687, 0.6249], ["O", 0.2471, 0.5467, 0.6597], ["O", 0.7346, 0.0078, 0.9501], ["O", 0.6867, 0.5715, 0.974], ["Nb", 0.2925, 0.2634, 0.8495], ["O", 0.1118, 0.0463, 0.6131], ["O", 0.0761, 0.5103, 0.4245], ["O", 0.8828, 0.7273, 0.5365], ["O", 0.0301, 0.0824, 0.7686], ["Nb", 0.6487, 0.8091, 0.8367], ["O", 0.2555, 0.2774, 0.951], ["O", 0.1808, 0.7112, 0.8878], ["O", 0.9484, 0.7967, 0.8828], ["O", 0.1237, 0.7618, 0.6495], ["O", 0.8793, 0.3948, 0.9824], ["Nb", 0.7837, 0.6164, 0.5667], ["Ba", 0.2045, 0.3118, 0.5301], ["Ba", 0.6216, 0.1073, 0.8248], ["O", 0.8152, 0.7323, 0.4364], ["Ba", 0.0349, 0.5365, 0.9219], ["O", 0.1118, 0.6136, 0.9899], ["O", 0.3576, 0.8642, 0.4083], ["O", 0.0254, 0.2752, 0.5787], ["Nb", 0.1409, 0.3889, 0.6654], ["O", 0.7886, 0.9514, 0.7228], ["O", 0.4431, 0.0463, 0.4442], ["Nb", 0.9065, 0.1517, 0.8788], ["O", 0.4236, 0.4814, 0.4305], ["O", 0.3341, 0.3913, 0.5815], ["O", 0.1041, 0.6505, 0.8185], ["O", 0.2554, 0.1519, 0.8883], ["O", 0.8475, 0.285, 0.62], ["O", 0.9091, 0.7561, 0.7386], ["O", 0.9662, 0.077, 0.8345], ["O", 0.9156, 0.4932, 0.5512], ["O", 0.6079, 0.2024, 0.538], ["Nb", 0.1412, 0.0152, 0.8039], ["Ba", 0.7587, 0.5003, 0.8347], ["O", 0.7879, 0.1385, 0.7686], ["O", 0.4895, 0.9767, 0.5133], ["Nb", 0.0438, 0.7241, 0.7678], ["Ba", 0.3359, 0.1387, 0.6129], ["Nb", 0.1615, 0.1708, 0.9323], ["O", 0.2651, 0.9692, 0.7785], ["O", 0.2204, 0.4041, 0.822], ["Nb", 0.6594, 0.6198, 0.9227], ["O", 0.0449, 0.4773, 0.628], ["Ba", 0.5772, 0.3632, 0.4863], ["Ba", 0.4141, 0.8152, 0.7588], ["O", 0.7483, 0.1818, 0.8984], ["O", 0.9857, 0.4716, 0.8521], ["Nb", 0.8643, 0.8764, 0.5621], ["O", 0.5277, 0.0343, 0.9029], ["O", 0.884, 0.0457, 0.5882], ["O", 0.8328, 0.2454, 0.836], ["O", 0.5943, 0.1536, 0.9818], ["Nb", 0.3709, 0.4684, 0.6239], ["O", 0.519, 0.4385, 0.6359], ["O", 0.6425, 0.9095, 0.785], ["O", 0.4884, 0.8378, 0.8344], ["O", 0.6186, 0.6108, 0.4114], ["O", 0.752, 0.7638, 0.5905], ["Nb", 0.2886, 0.7152, 0.6536], ["Nb", 0.0777, 0.473, 0.8124], ["Nb", 0.7446, 0.817, 0.7547], ["O", 0.719, 0.9298, 0.8595], ["Nb", 0.8095, 0.1132, 0.7104], ["Nb", 0.9589, 0.1455, 0.6195], ["O", 0.7551, 0.7208, 0.8017], ["Nb", 0.9382, 0.407, 0.5954], ["O", 0.1804, 0.8408, 0.5623], ["O", 0.8862, 0.8985, 0.9855], ["O", 0.0752, 0.2479, 0.6516], ["O", 0.6743, 0.1659, 0.6941], ["Nb", 0.8745, 0.8692, 0.9308], ["O", 0.6411, 0.7413, 0.728], ["Ba", 0.9425, 0.6107, 0.4762], ["O", 0.2523, 0.6586, 0.4249], ["O", 0.3727, 0.8781, 0.9801], ["O", 0.6359, 0.6756, 0.8701], ["O", 0.7473, 0.7751, 0.9278], ["O", 0.9666, 0.8398, 0.6039], ["Nb", 0.5935, 0.0483, 0.5474], ["O", 0.1727, 0.7407, 0.7423], ["Nb", 0.2482, 0.4956, 0.4392]]}, "structure_after_r2scan": {"lattice_angstrom": [[11.361, 0.0, 0.0], [0.0, 11.361, 0.0], [0.0, 0.0, 36.376]], "sites_fractional": [["Ge", 0.0194, 0.0237, 0.3906], ["Ge", 0.2162, 0.238, 0.3849], ["Ge", 0.9837, 0.4737, 0.385], ["Ge", 0.2731, 0.7596, 0.3863], ["Ge", 0.4583, 0.9882, 0.4007], ["Ge", 0.7649, 0.2806, 0.3916], ["Ge", 0.5066, 0.5259, 0.3875], ["Ge", 0.7288, 0.7202, 0.3957], ["Ge", 0.1152, 0.3695, 0.3443], ["Ge", 0.373, 0.1252, 0.3544], ["Ge", 0.1212, 0.8728, 0.3535], ["Ge", 0.3789, 0.6316, 0.3456], ["Ge", 0.6223, 0.3798, 0.3517], ["Ge", 0.8692, 0.129, 0.3545], ["Ge", 0.6202, 0.8793, 0.3612], ["Ge", 0.8684, 0.6259, 0.3523], ["Ge", 0.9901, 0.241, 0.3099], ["Ge", 0.2491, 0.9991, 0.3136], ["Ge", 0.9972, 0.7486, 0.3132], ["Ge", 0.2497, 0.4999, 0.3109], ["Ge", 0.4991, 0.2489, 0.3136], ["Ge", 0.7453, 0.997, 0.3158], ["Ge", 0.5096, 0.7607, 0.3124], ["Ge", 0.7492, 0.5003, 0.3118], ["Ge", 0.125, 0.125, 0.2733], ["Ge", 0.375, 0.375, 0.2733], ["Ge", 0.125, 0.625, 0.2733], ["Ge", 0.375, 0.875, 0.2733], ["Ge", 0.625, 0.125, 0.2733], ["Ge", 0.875, 0.375, 0.2733], ["Ge", 0.625, 0.625, 0.2733], ["Ge", 0.875, 0.875, 0.2733], ["Ge", 0.0, 0.0, 0.2342], ["Ge", 0.25, 0.25, 0.2342], ["Ge", 0.0, 0.5, 0.2342], ["Ge", 0.25, 0.75, 0.2342], ["Ge", 0.5, 0.0, 0.2342], ["Ge", 0.75, 0.25, 0.2342], ["Ge", 0.5, 0.5, 0.2342], ["Ge", 0.75, 0.75, 0.2342], ["Ge", 0.125, 0.375, 0.1952], ["Ge", 0.375, 0.125, 0.1952], ["Ge", 0.125, 0.875, 0.1952], ["Ge", 0.375, 0.625, 0.1952], ["Ge", 0.625, 0.375, 0.1952], ["Ge", 0.875, 0.125, 0.1952], ["Ge", 0.625, 0.875, 0.1952], ["Ge", 0.875, 0.625, 0.1952], ["Ge", 0.0, 0.25, 0.1562], ["Ge", 0.25, 0.0, 0.1562], ["Ge", 0.0, 0.75, 0.1562], ["Ge", 0.25, 0.5, 0.1562], ["Ge", 0.5, 0.25, 0.1562], ["Ge", 0.75, 0.0, 0.1562], ["Ge", 0.5, 0.75, 0.1562], ["Ge", 0.75, 0.5, 0.1562], ["Ge", 0.125, 0.125, 0.1171], ["Ge", 0.375, 0.375, 0.1171], ["Ge", 0.125, 0.625, 0.1171], ["Ge", 0.375, 0.875, 0.1171], ["Ge", 0.625, 0.125, 0.1171], ["Ge", 0.875, 0.375, 0.1171], ["Ge", 0.625, 0.625, 0.1171], ["Ge", 0.875, 0.875, 0.1171], ["Ge", 0.0006, 0.001, 0.0762], ["Ge", 0.2491, 0.2481, 0.0772], ["Ge", 0.0046, 0.4997, 0.0781], ["Ge", 0.2541, 0.7477, 0.0773], ["Ge", 0.5009, 0.9975, 0.0768], ["Ge", 0.7543, 0.2451, 0.0806], ["Ge", 0.5016, 0.5012, 0.0774], ["Ge", 0.7477, 0.7517, 0.0769], ["Ge", 0.1307, 0.3774, 0.0375], ["Ge", 0.3734, 0.1219, 0.0382], ["Ge", 0.1282, 0.8721, 0.0379], ["Ge", 0.3837, 0.6294, 0.036], ["Ge", 0.6362, 0.3722, 0.0436], ["Ge", 0.871, 0.1289, 0.0378], ["Ge", 0.6236, 0.8741, 0.035], ["Ge", 0.8801, 0.6283, 0.0403], ["Ge", 0.9756, 0.2787, 0.0021], ["Ge", 0.2712, 0.9743, 0.999], ["Ge", 0.0161, 0.735, 0.9998], ["Ge", 0.2395, 0.5223, 0.9994], ["Ge", 0.5157, 0.2449, 0.0072], ["Ge", 0.7627, 0.9902, 0.998], ["Ge", 0.4868, 0.767, 0.9927], ["Ge", 0.7722, 0.4833, 0.0052], ["Nb", 0.9169, 0.404, 0.7373], ["O", 0.0925, 0.3852, 0.7095], ["O", 0.0293, 0.2037, 0.9635], ["O", 0.364, 0.7377, 0.6902], ["O", 0.7856, 0.4121, 0.765], ["Nb", 0.336, 0.0585, 0.4918], ["O", 0.7804, 0.5219, 0.9071], ["O", 0.297, 0.326, 0.6547], ["Ba", 0.4209, 0.7778, 0.5614], ["O", 0.5238, 0.7254, 0.9481], ["Ba", 0.8987, 0.6878, 0.66], ["O", 0.869, 0.4789, 0.6956], ["Nb", 0.4084, 0.3932, 0.9317], ["O", 0.3211, 0.368, 0.8879], ["O", 0.1942, 0.9762, 0.4786], ["O", 0.2006, 0.1493, 0.8174], ["O", 0.2847, 0.4975, 0.9533], ["O", 0.205, 0.0157, 0.956], ["O", 0.1239, 0.1299, 0.4057], ["O", 0.6946, 0.2339, 0.4305], ["Nb", 0.1331, 0.8639, 0.6014], ["O", 0.2884, 0.0926, 0.5399], ["Ba", 0.6836, 0.3706, 0.6698], ["Nb", 0.0841, 0.7725, 0.8555], ["O", 0.9025, 0.231, 0.7289], ["O", 0.9749, 0.9689, 0.4349], ["O", 0.5201, 0.5034, 0.9165], ["O", 0.327, 0.2143, 0.4813], ["O", 0.7094, 0.9407, 0.5446], ["O", 0.9507, 0.9229, 0.5213], ["O", 0.4503, 0.3611, 0.9825], ["O", 0.009, 0.5281, 0.7662], ["O", 0.1724, 0.915, 0.8522], ["O", 0.874, 0.3861, 0.4079], ["O", 0.9021, 0.0788, 0.6647], ["Nb", 0.0433, 0.9056, 0.4779], ["O", 0.9901, 0.7512, 0.9512], ["O", 0.3817, 0.6242, 0.6127], ["Nb", 0.6185, 0.1265, 0.926], ["O", 0.0047, 0.3182, 0.7874], ["O", 0.4392, 0.224, 0.8325], ["O", 0.2348, 0.4889, 0.4859], ["O", 0.9298, 0.0036, 0.9057], ["O", 0.5044, 0.0265, 0.5889], ["O", 0.0407, 0.8388, 0.8005], ["O", 0.2392, 0.3363, 0.4218], ["Ba", 0.3721, 0.8503, 0.8993], ["O", 0.5185, 0.259, 0.9206], ["O", 0.6065, 0.5983, 0.5547], ["O", 0.7845, 0.5158, 0.6158], ["O", 0.0607, 0.7537, 0.4729], ["Nb", 0.9192, 0.1659, 0.7882], ["O", 0.0339, 0.2241, 0.8926], ["O", 0.2993, 0.852, 0.6213], ["O", 0.2359, 0.5333, 0.6556], ["O", 0.7394, 0.9986, 0.9491], ["O", 0.6876, 0.5629, 0.9734], ["Nb", 0.2957, 0.2491, 0.8497], ["O", 0.1013, 0.0282, 0.6084], ["O", 0.0689, 0.5112, 0.4248], ["O", 0.8376, 0.7133, 0.5349], ["O", 0.0326, 0.0609, 0.767], ["Nb", 0.6411, 0.7845, 0.8333], ["O", 0.2624, 0.2619, 0.9512], ["O", 0.1816, 0.6976, 0.8863], ["O", 0.9491, 0.7816, 0.8832], ["O", 0.1191, 0.7476, 0.6442], ["O", 0.8825, 0.3929, 0.9819], ["Nb", 0.7508, 0.6126, 0.5718], ["Ba", 0.1821, 0.3045, 0.5264], ["Ba", 0.6189, 0.0851, 0.8226], ["O", 0.8056, 0.7375, 0.4358], ["Ba", 0.0252, 0.5333, 0.9222], ["O", 0.1134, 0.6109, 0.9885], ["O", 0.3644, 0.8649, 0.4074], ["O", 0.9976, 0.2651, 0.5765], ["Nb", 0.1356, 0.3773, 0.6624], ["O", 0.7825, 0.9243, 0.7182], ["O", 0.4442, 0.0505, 0.4448], ["Nb", 0.9095, 0.1374, 0.8756], ["O", 0.4194, 0.4807, 0.426], ["O", 0.3077, 0.377, 0.5805], ["O", 0.0929, 0.6327, 0.8188], ["O", 0.2576, 0.1379, 0.8881], ["O", 0.8336, 0.2725, 0.6228], ["O", 0.9066, 0.7333, 0.738], ["O", 0.973, 0.0648, 0.832], ["O", 0.8691, 0.4803, 0.5524], ["O", 0.5819, 0.1909, 0.5283], ["Nb", 0.1448, 0.0002, 0.8034], ["Ba", 0.7501, 0.4725, 0.8361], ["O", 0.7833, 0.0977, 0.7682], ["O", 0.4675, 0.9599, 0.5139], ["Nb", 0.0411, 0.7053, 0.7679], ["Ba", 0.3146, 0.1306, 0.6116], ["Nb", 0.1631, 0.1605, 0.9323], ["O", 0.2651, 0.9485, 0.777], ["O", 0.2175, 0.3891, 0.8238], ["Nb", 0.657, 0.6098, 0.9227], ["O", 0.0269, 0.4632, 0.6262], ["Ba", 0.5312, 0.3037, 0.4665], ["Ba", 0.4058, 0.7876, 0.7583], ["O", 0.7494, 0.1685, 0.8953], ["O", 0.9782, 0.4518, 0.8529], ["Nb", 0.849, 0.8628, 0.5606], ["O", 0.5318, 0.0222, 0.9017], ["O", 0.8733, 0.0295, 0.5891], ["O", 0.8301, 0.2229, 0.8315], ["O", 0.6011, 0.1444, 0.9803], ["Nb", 0.3641, 0.4511, 0.6211], ["O", 0.5126, 0.4078, 0.6287], ["O", 0.6296, 0.8784, 0.7795], ["O", 0.481, 0.8165, 0.8321], ["O", 0.6175, 0.6133, 0.4086], ["O", 0.7513, 0.7589, 0.5973], ["Nb", 0.2835, 0.7026, 0.6504], ["Nb", 0.073, 0.4537, 0.8137], ["Nb", 0.7375, 0.7876, 0.7509], ["O", 0.7142, 0.9076, 0.8535], ["Nb", 0.8104, 0.0871, 0.7109], ["Nb", 0.9524, 0.1335, 0.6179], ["O", 0.745, 0.6934, 0.7985], ["Nb", 0.9115, 0.3954, 0.5957], ["O", 0.1893, 0.8213, 0.5578], ["O", 0.8826, 0.8896, 0.9865], ["O", 0.0821, 0.2333, 0.6451], ["O", 0.6796, 0.1516, 0.6953], ["Nb", 0.872, 0.8621, 0.9319], ["O", 0.644, 0.7054, 0.7226], ["Ba", 0.9043, 0.5908, 0.4733], ["O", 0.2501, 0.6618, 0.4235], ["O", 0.3741, 0.8734, 0.9793], ["O", 0.6327, 0.66, 0.8692], ["O", 0.7492, 0.7635, 0.9265], ["O", 0.9697, 0.8189, 0.5957], ["Nb", 0.5748, 0.042, 0.5447], ["O", 0.1702, 0.7174, 0.7422], ["Nb", 0.2426, 0.4988, 0.4372]]}, "definitions": "The barrier for holes is the channel's valence edge less the insulator's, and that for electrons is the insulator's conduction edge less the channel's. By our own rule, the glass's valence edge passes over one filled level for every 20 anions, which in oxides usually puts it 0.2 to 0.7 eV under the highest, and with nitrogen can put it further. Its conduction edge passes over up to as many empty levels that are spread over fewer than ten atoms.", "run_times": ["r²SCAN and HSE06 on the channel's crystal in our DFT code (8 atoms): 44 s on 16 vCPUs (Intel Xeon).", "melt, quench and vibrations of the glass with PET-MAD, 6 runs (97 atoms): 1,991 to 2,211 s each on 4 vCPUs (AMD EPYC).", "r²SCAN relaxation of the glass in our DFT code, 6 runs (97 atoms): 237 to 617 s each on 16 vCPUs (AMD EPYC, Intel Xeon).", "levels of the glass in our DFT code, once with HSE06 and twice with dielectric-dependent PBE0, 6 runs (97 atoms): 329 to 655 s each on 16 vCPUs (AMD EPYC, Intel Xeon).", "melt and quench of the insulator on the channel with PET-MAD, 10 runs (226 atoms): 561 to 2,130 s each on 16 vCPUs (AMD EPYC, Intel Xeon).", "r²SCAN relaxation of the stack in our DFT code, 10 runs (226 atoms): 341 to 716 s each on 16 vCPUs (AMD EPYC, Intel Xeon)."]}